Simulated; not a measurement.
{"formula": "La2MgZrO", "space_group": "P4/mmm", "property": "magnetic ground state among collinear orders", "method": {"name": "r²SCAN", "program": "dft", "known_error": "On metals with no moment on V to Ni or in an f shell in our tests, it told rightly whether a magnet has a net moment or is an antiferromagnet in 4 of 7, gave moments to 7 of 18 that have no magnetic order, and made weak magnets' moments several times too large. Its competing phases and elements may have used any of our builds. Put on one zero, their energies agreed within 0.13 meV per atom in nine of ten, but about one magnetic run in fifty ended in another state."}, "notes": ["The moments are spins alone, and a site's is that within a sphere whose radius is about 0.4 of its atom's shortest bond.", "r²SCAN can give a metal moments that are too large, or that the real one lacks, and can choose the wrong order."], "caution": "Some of these results are doubtful; see the notes after them.", "values": {"magnetic_order": "antiferromagnetic", "kind_of_order_is_decided_in_this_method": true, "net_moment_μB_per_formula_unit": 0.0, "site_moments_μB": {"Zr": [0.27, -0.27]}, "list_of_orders": [{"order": "the ground state's order (spins opposed in none of the Zr–Zr pairs at 4.29 Å and all at 5.34 Å)", "energy_meV_per_magnetic_atom": -24}, {"order": "spins opposed in none of the Zr–Zr pairs at 4.29 Å and half at 5.34 Å", "energy_meV_per_magnetic_atom": -8.7}, {"order": "parallel spins", "energy_meV_per_magnetic_atom": 0}, {"order": "spins opposed in all of the Zr–Zr pairs at 4.29 Å and none at 5.34 Å", "energy_meV_per_magnetic_atom": 21}]}, "structure": {"cell": {"a": 5.335, "c": 4.294}, "sites": [["La", "2e", 0, 0.5, 0.5], ["Mg", "1a", 0, 0, 0], ["Zr", "1c", 0.5, 0.5, 0], ["O", "1d", 0.5, 0.5, 0.5]], "relaxed_in": "r²SCAN", "starting_structure": "a calculated one from the Alexandria database"}, "ground_state": {"method": "r²SCAN", "program": "dft", "energy_above_hull_meV_per_atom": 84}, "notes_on_the_results": {"notes": ["By their coarse meshes of k-points, the list's energies can be several meV off.", "Spins are parallel out to 4.29 Å, and opposed in all of the Zr–Zr pairs at 5.34 Å and in all at 6.85 Å. The spins form alternating (110) layers, 3.8 Å apart. The pairs that O bridges at over 140° are Zr–O–Zr at 4.29 Å (180°), all parallel.", "This is the lowest state found from seven collinear starts. The list's distances and energies, per Zr, are from rougher runs with fewer k-points, on the structure relaxed from parallel spins. With the full k-points, and relaxed only where that promised a gain, this state lies 26 meV per Zr below parallel spins. Relaxing this order promised next to no gain, so its structure is the one to which the parallel start relaxed. The list leaves out further states, from +25 up."]}}